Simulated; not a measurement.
{"title": "HCl breaking the last Ge–Ge back bond of (*Ge)GeH₂F, on Ge(111), with one H on each top Ge atom", "sort": "cleavage of the last back bond", "process": "chemical etching, by neutral molecules or atoms in a vacuum, with no ions, light or solvent", "equation": "(*Ge)GeH₂F + HCl(g) → *GeH + GeH₂ClF(g)", "notation": "A star marks an atom that is bound to the rest of the solid, a dot a dangling bond, and (g) one molecule or atom in the gas.", "surface": "Ge(111), with one H on each top Ge atom. In place of one H, a further Ge atom with H, H and F was bound to the surface.", "molecules": ["HCl, hydrogen chloride"], "series": [{"series": "A molecule breaks one of a surface atom's bonds (the proton's relay: none; the surface: Ge(111), with one H on each top Ge atom; the site: 1; the bond: to *Ge (a back bond); the atom's end groups: H₂F; the atom's bonds to the solid: 1; the added atom: Ge)", "what_changes": "the etchant", "here": "HCl"}, {"series": "A molecule breaks one of a surface atom's bonds (the etchant: HCl; the proton's relay: none; the surface: Ge(111), with one H on each top Ge atom; the site: 1; the bond: to *Ge (a back bond); the atom's bonds to the solid: 1; the added atom: Ge)", "what_changes": "the atom's end groups", "here": "H₂F"}], "method": {"slab": "The slab was cut from the bulk crystal, with 3 bilayers and an H-capped back. The lowest bilayer and its H are held. For this record DFT relaxed all but the 27 held atoms of the slab's 75 (Ge₅₅H₁₉F), in a periodic cell of 12.00 by 12.00 Å at 120° (1.25 nm²) that is 27.5 Å high. The cell's sides and the held atoms' places were set beforehand, with our DFT code, another plane-wave PAW code.", "dft": "Plane-wave PAW DFT in VASP 6.6.1, with a cutoff of 500 eV, a 2×2 mesh of k-points shifted from Γ by 0.5 and 0.5 of a step, Gaussian smearing of 0.01 eV and a dipole correction. Each gas is one molecule in a box, at the same cutoff. The PAW datasets are VASP's Cl_h, F_GW_new, Ge_GW, Ge_d and H_GW, whose projectors are applied in real space on slabs. Of an element's two, the one with the d shell as valence is for its atoms in the bonds that the search named, those that leave, those bound to N, O or F before the step, and a gas's. Structures were converged on r²SCAN+rVV10's own forces, to 0.045 eV/Å unless a doubt says otherwise, by our optimiser, in which a learned potential only chooses the next point. Each energy is then a single point from a fresh start, with its total moment held at a whole number. Where a closed shell on a slab had orbitals that polarise easily, or a narrow gap, a start with opposed moments was tried too, and a triplet if that won, if the gap was narrow or, in r²SCAN+rVV10, if one atom had filled and empty levels close together. A molecule with a small gap was tried at other total moments. Other methods began from r²SCAN+rVV10's moments, and on a slab kept an open shell's total. The lowest state is given, and that search can miss a lower one. The values in HSE06-D3(BJ), rev-vdW-DF2 and RPBE are such single points on r²SCAN+rVV10's structures, and not those methods' own minima or saddles. RPBE has no dispersion term, so can put a state that dispersion binds, as it does a large adsorbed molecule, far too high. Short launches in RPBE start each run, seed its spins, and print the charges of r²SCAN+rVV10's orbitals, which they then hold still. Their energies and forces, of which VASP can warn, aren't used. HSE06's exact exchange is on VASP's coarser grid (PRECFOCK = Fast), which by an estimate puts about 1% of such cases off by 0.02 to 0.05 eV, or over 10% of a small value.", "search": "Paths were searched with the potential PET-MAD (PET-MAD-S 1.6, learned from r²SCAN without spin), with D3(BJ) added. From 1 choice of reacting atoms it relaxed 95 poses with the bonds half made, tried to climb from 1 of them to saddles, and drove the bonds from 10 other starts, and found 11 paths, repeats included. 2 of the lowest paths were then tried in DFT. The record gives one that runs downhill from the gas if there is one, and otherwise the lowest, preferring those without side reactions. Each saddle has a negative curvature in DFT, and was followed down on both sides. A lower path, or another reaction altogether, may exist. Any barrier between the gas and the path's start wasn't searched for in DFT. Beside those counts, a second search from 22 new starts, with another learned potential, offered DFT one further path. The lowest product was also sought by a second search, from new starts.", "clusters": "A value “on a cluster” is the slab's in HSE06-D3(BJ), plus the named method's less HSE06-D3(BJ)'s on H12ClFGe5, which is cut from each structure around the reacting atoms, with H on its 9 cut bonds. A gas is its own cluster. Those runs are PySCF's, all-electron and scalar-relativistic (X2C), with density fitting and no counterpoise correction. The functionals are in x2c-TZVPPall with added diffuse functions, and the VV10 and rVV10 terms are evaluated on densities that were converged without them. CCSD(T) is on restricted Hartree–Fock orbitals in x2c-TZVPPall, with a frozen core, and without the empty natural orbitals that MP2 and HSE06 hardly fill. MP2 adds those orbitals and the step to x2c-QZVPPall with diffuse functions, without extrapolating. Whatever the cluster leaves out, such as most of a molecule's binding by dispersion, stays the hybrid's. As a test of the cut, the change from r²SCAN+rVV10 to HSE06-D3(BJ) in the barrier differs by 0.04 eV between cluster and slab, or 3% of that value. In six steps of deposition, ωB97M-V's values on a cluster lay a mean 0.07 eV (6%) from its values on the whole slab in our DFT code, mostly binding more, and 0.19 eV (25%) for one adsorption.", "zero_point_terms": "They are harmonic, from the vibrations of 10 atoms at and around the reacting bonds, with all the others held. DFT's are from central differences of 0.03 Å, which soften the turning of an X–H, so that a free H₂'s or HF's reads up to about 200i cm⁻¹. "}, "known_errors": ["Where 17 saddles from the same search were set against experiments, mostly for small molecules on silicon and metals, r²SCAN+rVV10's energy from the gas was off by 0.38 eV on average (70% of their mean size), and too low in 16. Against seven measured activation energies of eliminations from silanes, halodisilanes and germanes in the gas, r²SCAN+rVV10 with zero-point terms was off by 0.18 eV on average (8%), and missed our mark on the changes between like reactions (0.28 eV off, or about 100% of their mean size). On those molecules ωB97M-V (7%) and CCSD(T) (5%) met our marks. The highest step of one atom's removal didn't predict the measured activation energies of eight whole etches of Si and SiO₂, and missed our mark. Three of those, all by halogens or their atoms, had a stage for which no path to a stable product was found, and the other five were off by 0.8 eV on average (about 80%). These checks, and any counts of repeated searches, are from calculations in our DFT code, another code. The quickest 26 of 28 steps that were searched afresh in both codes had the same sort of outcome, though in one a search found only a part of the path. Their r²SCAN+rVV10 barriers and other energies differed by a mean 0.018 eV (under 2%), and by at most 0.05 eV but for two reaction energies (0.13 and 0.28 eV), whose searches probably found different products. The other 2 weren't compared.", "In a random 44 steps with a whole barrier, a harder search from another seed moved that by a mean 0.04 eV (3%), and lowered no highest saddle by over 0.05 eV, but in two it found only a barrier 0.3 or 0.5 eV (5 or 48%) higher. Of eight with a partial or stray path, it lowered one by 1.05 eV (75% of those barriers' mean). Of 11 with no barrier, it gave a saddle in one. ", "Energies are electronic ones, extrapolated to no smearing, with no zero-point, thermal or entropy terms and no spin–orbit coupling. They hold for this slab and coverage, and the slab's size wasn't varied for this case."], "reacting_bonds": {"mechanism_searched": "The reacting Ge atom gains Cl, and the Ge atom from which it parts gains H.", "site_and_mechanism": "directly", "bonds_to_form": ["Ge72–Cl76", "Ge46–H77"], "bonds_to_break": ["Cl76–H77", "Ge72–Ge46"]}, "outcome": "One saddle was found on the path.", "values": [{"quantity": "barrier", "definition": "The energy of the saddle less that of the adsorbed complex. The path itself starts 0.14 eV above the latter, and no barrier between those two was calculated.", "eV": {"r²SCAN+rVV10": 1.36, "CCSD(T) on a cluster": 1.77, "HSE06-D3(BJ)": 1.53, "rev-vdW-DF2": 1.31, "RPBE": 1.6, "ωB97M-V on a cluster": 1.68}, "agreement": "The slab's 3 methods with dispersion span 0.22 eV, or 16% of r²SCAN+rVV10's value.", "zero_point_term_to_add_eV": {"r²SCAN+rVV10": -0.07}}, {"quantity": "saddle's energy from the gas", "definition": "The energy of the saddle less that of the reactants apart. It's negative where the saddle lies below the gas's level.", "eV": {"r²SCAN+rVV10": 1.05, "CCSD(T) on a cluster": 1.47, "HSE06-D3(BJ)": 1.18, "rev-vdW-DF2": 1.0, "RPBE": 1.54, "ωB97M-V on a cluster": 1.37}, "agreement": "The slab's 3 methods with dispersion agree on the sign, and span 0.18 eV, or 17% of r²SCAN+rVV10's value. RPBE, without dispersion, has the same sign as r²SCAN+rVV10.", "zero_point_term_to_add_eV": {"r²SCAN+rVV10": -0.02}}, {"quantity": "reverse barrier", "definition": "The energy of the saddle less that of the path's end.", "eV": {"r²SCAN+rVV10": 1.4, "CCSD(T) on a cluster": 1.77, "HSE06-D3(BJ)": 1.46, "rev-vdW-DF2": 1.29, "RPBE": 1.74, "ωB97M-V on a cluster": 1.71}, "agreement": "The slab's 3 methods with dispersion span 0.17 eV, or 12% of r²SCAN+rVV10's value.", "zero_point_term_to_add_eV": {"r²SCAN+rVV10": -0.08}}, {"quantity": "adsorption energy", "definition": "The energy of the adsorbed complex less that of the reactants apart. It's negative where the gas binds, before it reacts. Only places near the reacting sites were searched.", "eV": {"r²SCAN+rVV10": -0.32, "CCSD(T) on a cluster": -0.3, "HSE06-D3(BJ)": -0.35, "rev-vdW-DF2": -0.31, "RPBE": -0.06, "ωB97M-V on a cluster": -0.31}, "agreement": "The slab's 3 methods with dispersion agree on the sign, and span 0.04 eV, or 12% of r²SCAN+rVV10's value. RPBE, without dispersion, has the same sign as r²SCAN+rVV10.", "zero_point_term_to_add_eV": {"r²SCAN+rVV10": 0.04}}, {"quantity": "reaction energy", "definition": "The energy of the products apart less that of the reactants apart. It's negative where the step releases energy. The surface after was relaxed from this path's end, and may not be in its lowest form.", "eV": {"r²SCAN+rVV10": -0.14, "CCSD(T) on a cluster": -0.05, "HSE06-D3(BJ)": 0.0, "rev-vdW-DF2": -0.09, "RPBE": -0.34, "ωB97M-V on a cluster": -0.09}, "agreement": "The slab's 3 methods with dispersion span 0.14 eV, or 100% of r²SCAN+rVV10's value. RPBE, without dispersion, has the same sign as r²SCAN+rVV10.", "zero_point_term_to_add_eV": {"r²SCAN+rVV10": 0.04}}, {"quantity": "reaction energy before anything leaves", "definition": "The energy of the path's end less that of the reactants apart.", "eV": {"r²SCAN+rVV10": -0.35, "CCSD(T) on a cluster": -0.3, "HSE06-D3(BJ)": -0.28, "rev-vdW-DF2": -0.29, "RPBE": -0.19, "ωB97M-V on a cluster": -0.35}, "agreement": "The slab's 3 methods with dispersion agree on the sign, and span 0.07 eV, or 20% of r²SCAN+rVV10's value. RPBE, without dispersion, has the same sign as r²SCAN+rVV10.", "zero_point_term_to_add_eV": {"r²SCAN+rVV10": 0.06}}, {"quantity": "desorption energy of what leaves", "definition": "The energy of the products apart less that of the path's end. It includes the surface's relaxation afterwards, and no barrier to it was searched for.", "eV": {"r²SCAN+rVV10": 0.21, "CCSD(T) on a cluster": 0.25, "HSE06-D3(BJ)": 0.28, "rev-vdW-DF2": 0.21, "RPBE": -0.15, "ωB97M-V on a cluster": 0.26}, "agreement": "The slab's 3 methods with dispersion agree on the sign, and span 0.07 eV, or 33% of r²SCAN+rVV10's value. RPBE, without dispersion, has the opposite sign to r²SCAN+rVV10.", "zero_point_term_to_add_eV": {"r²SCAN+rVV10": -0.02}}], "rate_constants": {"about": "log₁₀ of rates in s⁻¹ over one saddle at one site, by harmonic transition-state theory. Each takes its method's energies, and r²SCAN+rVV10's quantum vibrations of the atoms that the zero-point terms cover, with those under 50 cm⁻¹ raised to that. The spread is that of the methods with dispersion. It isn't the whole error, since tunnelling, other paths, anharmonic motion and the other atoms' entropy are left out. None is given where a barrier is too low for the theory, or from a molecule that the method binds by under 3kT. They haven't been checked against measurements, and aren't rates of growth or etching.", "tables": [{"of": "From the gas over the saddle. It's for a free site and an ideal gas at 1 Torr, and holds while adsorbed molecules mostly desorb again. None is given where they would mostly fill the site.", "rates": [{"celsius": 25, "log10_per_second": {"r²SCAN+rVV10": -14.7, "CCSD(T) on a cluster": -21.8, "HSE06-D3(BJ)": -16.9, "rev-vdW-DF2": -13.9, "RPBE": -23.1, "ωB97M-V on a cluster": -20.1}, "spread_in_decades": 7.9}, {"celsius": 250, "log10_per_second": {"r²SCAN+rVV10": -7.2, "CCSD(T) on a cluster": -11.3, "HSE06-D3(BJ)": -8.5, "rev-vdW-DF2": -6.8, "RPBE": -12.0, "ωB97M-V on a cluster": -10.3}, "spread_in_decades": 4.5}, {"celsius": 600, "log10_per_second": {"r²SCAN+rVV10": -3.1, "CCSD(T) on a cluster": -5.6, "HSE06-D3(BJ)": -3.9, "rev-vdW-DF2": -2.9, "RPBE": -6.0, "ωB97M-V on a cluster": -5.0}, "spread_in_decades": 2.7}]}, {"of": "From the adsorbed complex over the saddle. The molecule can desorb instead, so this doesn't rank gases by how readily they react.", "rates": [{"celsius": 25, "log10_per_second": {"r²SCAN+rVV10": -10.1, "CCSD(T) on a cluster": -17.0, "HSE06-D3(BJ)": -12.8, "rev-vdW-DF2": -9.2, "RPBE": null, "ωB97M-V on a cluster": -15.5}, "spread_in_decades": 7.8}, {"celsius": 250, "log10_per_second": {"r²SCAN+rVV10": -0.7, "CCSD(T) on a cluster": -4.6, "HSE06-D3(BJ)": -2.2, "rev-vdW-DF2": -0.2, "RPBE": null, "ωB97M-V on a cluster": -3.7}, "spread_in_decades": 4.4}, {"celsius": 600, "log10_per_second": {"r²SCAN+rVV10": 4.3, "CCSD(T) on a cluster": 2.0, "HSE06-D3(BJ)": 3.4, "rev-vdW-DF2": 4.6, "RPBE": null, "ωB97M-V on a cluster": 2.5}, "spread_in_decades": 2.6}]}, {"of": "Backwards from the path's end over the saddle. The molecule can desorb instead, so this doesn't rank gases by how readily they react.", "rates": [{"celsius": 25, "log10_per_second": {"r²SCAN+rVV10": -10.2, "CCSD(T) on a cluster": -16.5, "HSE06-D3(BJ)": -11.2, "rev-vdW-DF2": -8.5, "RPBE": null, "ωB97M-V on a cluster": -15.5}, "spread_in_decades": 8.0}, {"celsius": 250, "log10_per_second": {"r²SCAN+rVV10": -0.5, "CCSD(T) on a cluster": -4.1, "HSE06-D3(BJ)": -1.1, "rev-vdW-DF2": 0.5, "RPBE": null, "ωB97M-V on a cluster": -3.5}, "spread_in_decades": 4.6}, {"celsius": 600, "log10_per_second": {"r²SCAN+rVV10": null, "CCSD(T) on a cluster": 2.6, "HSE06-D3(BJ)": 4.4, "rev-vdW-DF2": null, "RPBE": null, "ωB97M-V on a cluster": 2.9}}]}]}, "notes": ["A separate search over sites and conformers found no product of this equation alone that lies more than 0.05 eV below this path's."], "states": {"about": "All of these are r²SCAN+rVV10's, unless a key names another method. An atom's number is its place in the cell, and a bonded neighbour is any atom within about 1.3 times the sum of the covalent radii, which at a saddle can be a mere contact. Energies count from the surface before the step, with any arriving gas far away. An imaginary wavenumber is from DFT's curvature along a direction that the optimiser's model gave, so its size is roughly a lower limit. Stiff vibrations are the harmonic ones above 1300 cm⁻¹, of the atoms around the reacting bonds alone. A slab's gap and edges are those of the whole thin slab at its k-points, surface states and underside included, so they aren't the material's own. Those points omit Γ, so they can overstate even the slab's gap, and serve only to compare states. Where a molecule has no bound empty level, its LUMO is a state of its box. The dipole is the whole cell's, and is positive where its positive end is on top. Bader's charges are left out where their basins were doubtful, and on a slab with covalent bonds between like atoms, where their signs can mislead. Hirshfeld's are on another scale, and are usually several times smaller. ", "in_order": [{"state": "the surface before the step", "is": "a minimum", "lengths_Å": {"Ge72–Ge46": 2.42}, "stiff_vibrations_per_cm": [2101, 2124], "bonded_neighbours_Å": {"Ge46": "Ge72 2.42, Ge40 2.44, Ge39 2.44, Ge37 2.45", "Ge72": "H74 1.53, H73 1.53, F75 1.76, Ge46 2.42"}, "hirshfeld_charges_e": {"Ge46": 0.0, "Ge72": 0.31}, "gap_eV": {"r²SCAN+rVV10": 1.49, "HSE06-D3(BJ)": 1.82}, "band_edges_from_the_vacuum_eV": {"r²SCAN+rVV10": {"highest_filled": -4.82, "lowest_empty": -3.34}, "HSE06-D3(BJ)": {"highest_filled": -5.0, "lowest_empty": -3.18}}, "dipole_e_Å": -0.09}, {"state": "the arriving gas", "is": "a molecule of HCl", "lengths_Å": {"Cl76–H77": 1.28}, "stiff_vibrations_per_cm": [2979], "bonded_neighbours_Å": {"Cl76": "H77 1.28", "H77": "Cl76 1.28"}, "hirshfeld_charges_e": {"Cl76": -0.11, "H77": 0.11}, "homo_lumo_gap_eV": {"r²SCAN+rVV10": 7.79, "HSE06-D3(BJ)": 8.3}}, {"state": "the adsorbed complex", "is": "a minimum off the path, the lowest that was found with the gas whole, which may lie at another site", "energy_eV": -0.32, "lengths_Å": {"Cl76–H77": 1.3, "H77–F75": 1.78, "Cl76–F75": 3.08}, "stiff_vibrations_per_cm": [2108, 2133, 2704], "bonded_neighbours_Å": {"F75": "Ge72 1.79", "Cl76": "H77 1.30", "H77": "Cl76 1.30"}, "hirshfeld_charges_e": {"F75": -0.21, "Cl76": -0.12, "H77": 0.07}, "gap_eV": {"r²SCAN+rVV10": 1.48, "HSE06-D3(BJ)": 1.81}, "dipole_e_Å": -0.25}, {"state": "the path's start", "is": "a minimum", "energy_eV": -0.18, "lengths_Å": {"Ge72–Cl76": 3.51, "Ge46–H77": 4.35, "Cl76–H77": 1.29, "Ge72–Ge46": 2.43}}, {"state": "the saddle", "is": "a saddle", "energy_eV": 1.05, "lengths_Å": {"Ge72–Cl76": 2.65, "Ge46–H77": 1.85, "Cl76–H77": 1.82, "Ge72–Ge46": 2.77}, "angles_deg": {"H77–Cl76–Ge72": 40, "Ge46–Ge72–Cl76": 84, "Cl76–H77–Ge46": 162, "Ge72–Ge46–H77": 38}, "imaginary_wavenumber_per_cm": 685, "stiff_vibrations_per_cm": [1309, 2183, 2228], "bonded_neighbours_Å": {"Ge46": "H77 1.85, Ge39 2.45, Ge37 2.45, Ge40 2.45, Ge72 2.77", "Ge72": "H73 1.51, H74 1.51, H77 1.73, F75 1.80, Cl76 2.65, Ge46 2.77", "Cl76": "Ge72 2.65", "H77": "Ge72 1.73, Ge46 1.85"}, "hirshfeld_charges_e": {"Ge46": 0.06, "Ge72": 0.37, "Cl76": -0.23, "H77": -0.02}, "gap_eV": {"r²SCAN+rVV10": 1.49, "HSE06-D3(BJ)": 1.82}, "dipole_e_Å": -0.23}, {"state": "the path's end", "is": "a minimum", "energy_eV": -0.35, "lengths_Å": {"Ge72–Cl76": 2.13, "Ge46–H77": 1.54, "Cl76–H77": 3.33, "Ge72–Ge46": 4.49}, "stiff_vibrations_per_cm": [2044, 2175, 2198], "bonded_neighbours_Å": {"Ge46": "H77 1.54, Ge40 2.44, Ge39 2.44, Ge37 2.44", "Ge72": "H73 1.52, H74 1.52, F75 1.74, Cl76 2.13", "Cl76": "Ge72 2.13", "H77": "Ge46 1.54"}, "hirshfeld_charges_e": {"Ge46": 0.05, "Ge72": 0.46, "Cl76": -0.11, "H77": -0.07}, "gap_eV": {"r²SCAN+rVV10": 1.49, "HSE06-D3(BJ)": 1.82}, "dipole_e_Å": 0.4}, {"state": "the surface after the step", "is": "a minimum", "lengths_Å": {"Ge46–H77": 1.54}, "stiff_vibrations_per_cm": [2037], "bonded_neighbours_Å": {"Ge46": "H77 1.54, Ge39 2.44, Ge40 2.44, Ge37 2.44", "H77": "Ge46 1.54"}, "hirshfeld_charges_e": {"Ge46": 0.05, "H77": -0.06}, "gap_eV": {"r²SCAN+rVV10": 1.49, "HSE06-D3(BJ)": 1.82}, "band_edges_from_the_vacuum_eV": {"r²SCAN+rVV10": {"highest_filled": -4.69, "lowest_empty": -3.2}, "HSE06-D3(BJ)": {"highest_filled": -4.87, "lowest_empty": -3.06}}, "dipole_e_Å": 0.0}, {"state": "the leaving gas", "is": "a molecule of GeH₂ClF", "lengths_Å": {"Ge72–Cl76": 2.13}, "stiff_vibrations_per_cm": [2178, 2201], "bonded_neighbours_Å": {"Ge72": "H73 1.52, H74 1.52, F75 1.73, Cl76 2.13", "Cl76": "Ge72 2.13"}, "hirshfeld_charges_e": {"Ge72": 0.46, "Cl76": -0.15}, "homo_lumo_gap_eV": {"r²SCAN+rVV10": 6.97, "HSE06-D3(BJ)": 7.77}}]}, "structures": {"about": "Positions in Å of the reacting groups and the atoms that hold them, with the vacuum along +z. The minima and saddles are r²SCAN+rVV10's. The slab is periodic in its plane, so two bonded atoms may be printed a cell apart.", "the path's start": "Ge37 2.00 8.08 14.06; Ge39 4.00 4.62 14.06; Ge40 6.01 8.10 14.09; Ge46 4.01 6.93 14.86; Ge72 3.72 6.73 17.26; H73 4.69 5.82 18.00; H74 3.40 8.01 18.04; F75 2.19 5.83 17.28; Cl76 6.61 8.34 18.46; H77 7.32 7.74 17.56", "the saddle": "Ge37 1.96 8.10 14.09; Ge39 3.99 4.56 14.08; Ge40 6.04 8.10 14.09; Ge46 4.00 6.92 14.75; Ge72 3.42 6.59 17.44; H73 4.07 5.42 18.14; H74 2.73 7.75 18.12; F75 2.01 5.76 16.70; Cl76 5.70 7.90 17.80; H77 4.65 7.29 16.44", "the path's end": "Ge37 2.00 8.09 14.10; Ge39 4.00 4.62 14.04; Ge40 6.00 8.09 14.06; Ge46 4.01 6.93 14.84; Ge72 2.96 7.94 19.09; H73 3.59 6.56 19.14; H74 2.21 8.43 20.31; F75 1.82 7.95 17.78; Cl76 4.44 9.38 18.56; H77 4.05 6.88 16.38"}, "run_times": ["relaxations with the learned potential PET-MAD and D3(BJ) (75 atoms): 56 s on 8 vCPUs (AMD EPYC).", "search for the step's paths with the learned potential PET-MAD and D3(BJ) (77 atoms): 1,145 s on 16 vCPUs (AMD EPYC).", "starts for a second search with the learned potential PET-MAD and D3(BJ) (77 atoms): 206 s on 8 vCPUs (Intel Xeon).", "searches for saddles and their ends with a learned potential, and not DFT (77 atoms): 307 s on one shared H100.", "single points on a second search's paths with the learned potential PET-MAD and D3(BJ) (77 atoms): 25 s on 4 vCPUs (Intel Xeon).", "search for the lowest product with the learned potential PET-MAD and D3(BJ) (77 atoms): 120 s on 16 vCPUs (AMD EPYC).", "first guesses at the step's saddles with the learned potential PET-MAD and D3(BJ) (77 atoms): 206 s on 16 vCPUs (AMD EPYC).", "relaxations with a learned potential, and not DFT (72 atoms): 18 s on one shared H100.", "checks of the proposed structures with the learned potential PET-MAD and D3(BJ) (77 atoms): 20 s on 8 vCPUs (Intel Xeon).", "single points of a molecule or a capped cluster in HSE06-D3(BJ), ωB97M-V, r²SCAN+rVV10, in a triple-zeta basis, in PySCF, 4 runs (2 to 17 atoms): 6 to 144 s each on 8 vCPUs (AMD EPYC, Intel Xeon).", "CCSD(T) of a molecule or a capped cluster in a triple-zeta basis, with MP2 in a quadruple-zeta one, in PySCF, 2 runs (14 to 17 atoms): 327 to 1,693 s each on 16 vCPUs (Intel Xeon).", "CCSD(T) of a molecule or a capped cluster in a triple-zeta basis, with MP2 in a quadruple-zeta one, in PySCF, 2 runs (2 to 5 atoms): 8 to 25 s each on 8 vCPUs (AMD EPYC, Intel Xeon).", "single points of a molecule or a capped cluster in HSE06-D3(BJ), ωB97M-V, r²SCAN+rVV10, in a triple-zeta basis, in PySCF, 3 runs (19 atoms): 130 to 192 s each on 16 vCPUs (AMD EPYC, Intel Xeon).", "CCSD(T) of a molecule or a capped cluster in a triple-zeta basis, with MP2 in a quadruple-zeta one, in PySCF, in which at least one calculation stopped for want of memory, 3 runs (19 atoms): 60 to 76 s each on 16 vCPUs (AMD EPYC, Intel Xeon).", "CCSD(T) of a molecule or a capped cluster in a triple-zeta basis, with MP2 in a quadruple-zeta one, in PySCF, 3 runs (19 atoms): 2,056 to 2,282 s each on 32 vCPUs (AMD EPYC, Intel Xeon)."]}